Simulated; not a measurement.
{"formula": "AlN", "space_group": "P6_3mc", "property": "the band gap in LAK, TASK, mTASK or HLE17, semilocal stand-ins for a hybrid", "method": {"name": "a meta-GGA made for gaps, starting from the crystal as relaxed in r²SCAN", "program": "VASP 6.6.1", "settings": {"functional": "mTASK"}, "run_in": "mTASK", "in_general": "Each meta-GGA is self-consistent on the ground state's structure and magnetic order, without spin–orbit coupling. In our tests against measured gaps, mean errors for s–p semiconductors and wide-gap insulators were: TASK +0.1 and −0.5 eV, mTASK +0.4 and +0.5, LAK −0.2 and −2.4, HLE17 −0.3 and −1.7, and r²SCAN −0.6 and −2.5. All were low for oxides with empty d shells, and TASK averaged −0.7 in oxides and fluorides. VASP gives the levels, and our own scripts find the band edges. Any check in GPAW calls Libxc through a wrapper of our own for LAK and HLE17, and makes some of its PAW files afresh."}, "structure": {"cell": {"a": 3.107, "c": 4.978}, "sites": [["Al", "2b", "1/3", "2/3", 0], ["N", "2b", "1/3", "2/3", 0.3816]], "relaxed_in": "r²SCAN", "starting_structure": "a measured one from the Crystallography Open Database"}, "values": {"band_gap_in_mTASK_in_eV": 6.02, "excess_of_the_least_direct_gap_over_the_band_gap_in_mTASK_in_eV": 0}, "notes_on_the_results": {"notes": ["Band gap in mTASK, by VASP, on the structure that r²SCAN gave: 6.02 eV, direct, at Γ.", "Band gap in r²SCAN itself, by our DFT code in the ground state: 4.88 eV, direct, at Γ."]}, "run_times": {"this_calculation": ["VASP, mTASK ground state and band-edge search (4 atoms, 320 k-points): 20 s on 16 vCPUs (Intel Xeon)."]}}